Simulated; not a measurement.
{"formula": "CoRh2Ir9", "space_group": "P4/mmm", "property": "Mössbauer parameters", "of": {"nucleus": "193Ir"}, "method": {"name": "r²SCAN", "program": "dft", "known_error": "These runs use the DFT code's usual PAW data, as the ground state did."}, "notes": ["The hyperfine field rests on the calculated magnetic order, leaves out its orbital and dipolar parts, which can be as large, and isn't given as a value. It has hardly been tested at this nucleus, and may be several times off.", "Spin–orbit coupling is left out, which can move the gradients at and beside Ir. In our tests it moved some heavy elements' by next to nothing, and Bi's in Bi₂Se₃ by over half.", "The gradients are those of the magnetic state, whose order, uneven filling of the orbitals or slight distortion can give a site a gradient or an asymmetry that the structure's symmetry forbids.", "A range runs over a site's atoms, which the magnetic state makes differ.", "The line was fitted to shifts from −2.26 to +0.26 mm/s, so one outside that range may be further off.", "The remaining notes are on the crystal's structure and ground state.", "r²SCAN puts the magnetic metals Cr, Fe and Co too low in energy beside many of their compounds, so one that has been made can seem unstable, most of all where that element is among its competing phases.", "r²SCAN can give a metal moments that are too large, or that the real one lacks, and can choose the wrong order."], "caution": "Some of these results are doubtful; see the notes after them.", "values": {"sites": {"Ir1": {"isomer_shift_mm_per_s": 0.38, "quadrupole_splitting_mm_per_s": -1.1, "Vzz_1e21_V_per_m2": -7.11, "asymmetry": 0.06, "Vzz_axis": "along c", "contact_hyperfine_field_T": null}, "Ir2": {"isomer_shift_mm_per_s": 0.29, "quadrupole_splitting_mm_per_s": -0.37, "Vzz_1e21_V_per_m2": -2.41, "asymmetry": {"from": 0.01, "to": 0.13}, "Vzz_axis": "at right angles to c", "contact_hyperfine_field_T": null}, "Ir3": {"isomer_shift_mm_per_s": 0.26, "quadrupole_splitting_mm_per_s": -0.28, "contact_hyperfine_field_T": null}, "Ir4": {"isomer_shift_mm_per_s": {"from": 0.28, "to": 0.31}, "quadrupole_splitting_mm_per_s": {"from": -0.78, "to": -0.71}, "Vzz_1e21_V_per_m2": {"from": -5.04, "to": -4.61}, "asymmetry": {"from": 0.04, "to": 0.06}, "Vzz_axis": "at right angles to c", "contact_hyperfine_field_T": null}}, "mean_isomer_shift_mm_per_s": 0.3}, "structure": {"cell": {"a": 3.82, "c": 11.432}, "sites": [["Co", "1a", 0, 0, 0], ["Rh", "2g", 0, 0, 0.3317], ["Ir", "1c", 0.5, 0.5, 0], ["Ir", "2e", 0, 0.5, 0.5], ["Ir", "2h", 0.5, 0.5, 0.3327], ["Ir", "4i", 0, 0.5, 0.164]], "relaxed_in": "r²SCAN", "starting_structure": "a calculated one from the Alexandria database"}, "ground_state": {"method": "r²SCAN", "program": "dft", "energy_above_hull_meV_per_atom": 25, "magnetic_order": "antiferromagnetic"}, "notes_on_the_results": {"notes": ["The parameters are for atoms at rest. Velocities are for the γ ray of 73 keV. The splitting has the sign of eQVzz, for the ground level's tabulated quadrupole moment Q of +751 mb (Stone, IAEA, INDC(NDS)-0833, 2021). A site's number counts its element's sites in the structure's order.", "At Ir1, a coarser mesh of k-points changes the quadrupole splitting by 0.06 mm/s.", "At Ir1 the calculation gives a contact hyperfine field of zero.", "At Ir2, a coarser mesh of k-points changes the quadrupole splitting by 0.06 mm/s.", "At Ir2 the calculation gives a contact hyperfine field of zero.", "At Ir3, a coarser mesh of k-points changes the quadrupole splitting by 0.09 mm/s.", "So its gradient, in 10²¹ V/m², isn't given as a value: Vzz = −1.81 along c and η = 0.11.", "At Ir3 the calculation gives a contact hyperfine field of zero.", "At Ir4, a coarser mesh of k-points changes the quadrupole splitting by 0.05 mm/s.", "At Ir4 the calculation gives a contact hyperfine field of size 0.0 to 7.0 T.", "By Löwdin's projections in the DFT code, Ir1's d orbitals hold 7.90 electrons, and dxy + dx²−y² − (dxz + dyz)/2 − dz² is +0.08, with z along the axis of Vzz; Ir2's d orbitals hold 7.85 electrons, and dxy + dx²−y² − (dxz + dyz)/2 − dz² is +0.02, with z along the axis of Vzz; Ir4's d orbitals hold 7.89 electrons, and dxy + dx²−y² − (dxz + dyz)/2 − dz² is +0.05, with z along the axis of Vzz. These counts move charge from anions to cations, so they compare only between sites with like neighbours, and to about 0.03 electron. A positive imbalance makes Vzz more positive, but uneven p orbitals, which aren't counted, often outweigh it.", "The isomer shift is against Ir metal, from the density at the nucleus by a straight line that is fitted to the measured shifts of 7 sites. So few sites make the known error itself unsure, and five of them are complex ions, which we calculated in salts of our own choice."]}, "run_times": {"this_property": ["r²SCAN single point with electric field gradients (24 atoms, 528 k-points, spin-polarised): 4.8 min on 16 vCPUs (Intel Xeon).", "r²SCAN single point with electric field gradients on a coarser k-mesh as a check (24 atoms, 320 k-points, spin-polarised): 1.7 min on 16 vCPUs (Intel Xeon).", "r²SCAN single point (24 atoms, 320 k-points, spin-polarised): 1.8 min on 16 vCPUs (AMD EPYC).", "Together these used 2.2 vCPU-hours."]}}